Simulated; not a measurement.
{"material": "amorphous SiO₂/largely crystalline HfO₂ with an oxide layer of 75% Lu and 25% Sr", "family": "dipole layers between amorphous silica and largely crystalline hafnia", "design": {"dopant": "Lu", "codopant": "Sr", "share": 25}, "added_cations_1e14_per_cm2": {"Lu": 5.44, "Sr": 1.81}, "method": "Learned potentials made this structure. NEP89 quenched the two films, and PET-MAD relaxed them, and then, with every mass set to 25 u, melted the middle of the stack at 5000 K, held it at 3200 K for 4.5 ps, cooled it to 1400 K in 9 ps and then to 100 K, and relaxed it. r²SCAN at 500 eV (PAW, Γ point, dipole correction) then relaxed it for up to 12 steps, towards 0.12 eV/Å. Atoms tagged 0 stayed where the potentials put them, and those tagged 2 moved as one body. The undoped stacks' and crystalline oxides' values were calculated beforehand in the DFT code, with the same PAW files. A threshold shift is the vacuum step of a blank, which is the same stack with a layer of HfO₂, less this stack's.", "check_against_measurements": "This method missed its check: for six elements, differences between mean shifts were 0.32 V off, where 0.25 was allowed and predicting no change gives 0.44. That supports a large change's direction, and not its size. The other quantities are unchecked. No measured shift was compared for Lu. Measured with Sr alone, in other stacks: the most negative of five caps of unknown dose (Kirsch et al., Applied Physics Letters, 2008), whose shifts were 0.25 to 0.6 V in size (Sivasubramani et al., VLSI Symposium 2007).", "limits": "There is no silicon channel, gate metal or fixed charge, and the layer was put at the interface by hand. The potentials have no explicit long-range electrostatics. PET-MAD's energies favour large dipoles more than r²SCAN's do, so it probably exaggerates differences between layers. The slab's free faces can set its gap. The melt's height is fixed by an assumed volume for each oxide, which the added thickness mostly repeats.", "note": "This is one small glass. Its step scatters from glass to glass by 0.6 to 1.2 V, depending on the layer, so only the mean of many is a prediction. A state's shares are as the DFT code divides it among the atoms, and another division would give other shares.", "zero_of_the_shifts": "The blank only adds HfO₂ to HfO₂, which should shift nothing, yet its vacuum step lies 0.26 ± 0.05 V from that of the stack with no layer, for an unknown cause. So the zero of these shifts is unsure by about that much, and those from the blank were mostly more negative than the measured ones.", "threshold_shift_of_all_cells_V": {"mean": -0.418, "standard_error": 0.079, "cells": 126, "mean_from_the_stack_with_no_layer": -0.154}, "r2SCAN": {"vacuum_step_hafnia_less_silica_eV": -0.619, "slab_gap_eV": 3.718, "highest_filled_state_shares": {"O": 0.95, "Si": 0.04, "Hf": 0.0, "Lu": 0.01, "Sr": 0.01}, "lowest_empty_state_shares": {"O": 0.47, "Si": 0.02, "Hf": 0.45, "Lu": 0.06, "Sr": 0.01}, "threshold_shift_V": -1.203, "largest_force_left_eV_per_angstrom": 0.079, "dopants": {"Lu": {"effective_coordination_number": 5.81, "oxygen_bond_angstrom": 2.232, "share_of_its_oxygens_on_Si": 0.52, "share_of_its_oxygens_on_Hf": 0.56}, "Sr": {"effective_coordination_number": 3.61, "oxygen_bond_angstrom": 2.401, "share_of_its_oxygens_on_Si": 0.71, "share_of_its_oxygens_on_Hf": 0.29}}, "Si_O_Si_bridges": 41, "oxygens_on_one_Si": 14, "O_O_bonds": 0}, "structure_from_the_learned_potentials": {"cell_angstrom": [10.5, 10.5, 29.0], "elements": "O O Si O O O O O O Si Si Si Si O O Si O Si O O O Si Si O O Si O O Si O O O O Si O Si Si O O Si O O O O O O O O Si O O O Si O O O O Si Si Si Si O Si Si O O O O O Si O O Hf O O Hf O Hf Hf O O O Hf Hf O O Hf O Hf O Hf O O O Hf O Hf O O O O O Hf O O O O O O O O O O O O O O O O Hf O O Hf Hf O O O Hf O O Hf Hf O O O Hf O O Hf Hf O Hf Hf Hf Lu O O O O O Lu Lu Lu Lu O O Sr O O Sr Lu O O", "tags": "1100100101001000111011101110101010011110011010010110010101100001001110102121212121212111222222121111122122221112111121111112112222112222122121221111111111111111111", "positions_angstrom": [[4.009, 3.679, 15.297], [4.233, 8.536, 9.914], [0.344, 5.976, 6.222], [9.718, 9.804, 5.41], [1.078, 2.471, 10.338], [4.152, 6.838, 7.908], [7.251, 0.693, 5.294], [0.045, 3.463, 12.477], [0.529, 8.757, 7.529], [7.13, 9.262, 11.14], [0.458, 9.596, 8.901], [3.5, 6.407, 6.482], [8.976, 4.024, 12.797], [6.832, 5.11, 6.772], [0.654, 3.058, 7.953], [5.507, 4.121, 6.64], [6.99, 10.141, 9.786], [9.902, 9.813, 11.565], [7.866, 5.652, 9.184], [6.113, 8.684, 7.914], [3.009, 1.94, 8.519], [3.906, 3.235, 9.109], [7.635, 6.059, 10.757], [4.323, 5.068, 6.025], [8.334, 10.078, 12.016], [2.816, 8.464, 10.829], [9.088, 1.982, 15.421], [5.189, 3.599, 8.148], [1.431, 1.966, 8.821], [5.562, 2.706, 5.768], [4.833, 8.352, 16.405], [8.28, 10.356, 7.498], [5.895, 9.338, 12.095], [6.818, 10.139, 8.181], [4.544, 0.043, 5.378], [3.912, 2.936, 12.08], [5.304, 3.113, 14.531], [4.948, 6.798, 13.639], [9.734, 9.507, 9.969], [5.759, 1.071, 5.932], [3.595, 9.379, 7.529], [6.001, 4.567, 14.011], [3.99, 4.552, 12.362], [9.48, 6.137, 7.151], [4.39, 2.619, 10.588], [8.721, 3.647, 7.502], [3.735, 7.748, 5.52], [1.733, 9.291, 9.869], [0.486, 8.895, 5.895], [2.393, 2.413, 12.558], [8.814, 5.225, 11.572], [1.92, 6.02, 6.699], [4.563, 8.34, 8.333], [6.236, 5.628, 11.485], [1.916, 9.595, 5.45], [2.933, 4.439, 9.316], [0.292, 7.362, 5.325], [1.39, 6.318, 15.912], [5.278, 5.461, 12.785], [8.717, 0.44, 6.026], [3.476, 9.358, 5.9], [0.119, 4.393, 5.743], [10.071, 3.192, 6.737], [0.89, 2.193, 11.906], [9.642, 1.796, 6.025], [0.574, 0.648, 8.525], [2.306, 6.987, 11.027], [2.973, 9.194, 12.32], [4.883, 2.242, 13.197], [8.234, 5.179, 7.639], [7.708, 7.694, 10.938], [5.866, 0.78, 7.528], [6.685, 5.89, 22.179], [6.684, 3.159, 19.945], [4.936, 7.004, 21.888], [6.697, 9.132, 16.687], [6.684, 4.517, 23.651], [5.141, 4.608, 19.628], [1.437, 3.226, 23.279], [4.521, 2.835, 18.74], [3.187, 4.518, 23.65], [7.149, 7.166, 16.155], [8.436, 8.477, 23.275], [3.469, 9.864, 16.972], [1.438, 9.732, 21.692], [9.919, 0.809, 19.98], [7.351, 6.199, 18.022], [7.32, 8.201, 18.597], [3.185, 5.89, 22.176], [3.185, 9.767, 23.651], [10.186, 0.644, 22.175], [10.186, 4.52, 23.652], [3.186, 2.076, 23.706], [6.686, 7.326, 23.704], [1.341, 9.663, 19.472], [1.437, 4.481, 21.695], [10.162, 0.59, 16.326], [10.096, 3.961, 19.583], [8.978, 5.236, 17.358], [8.094, 2.429, 17.982], [2.822, 8.506, 18.638], [8.434, 4.482, 21.696], [8.436, 3.226, 23.278], [1.12, 0.984, 14.888], [10.186, 2.078, 23.703], [3.185, 7.326, 23.701], [4.936, 1.755, 21.888], [10.186, 7.329, 23.703], [9.569, 9.864, 14.865], [2.309, 4.328, 18.316], [3.125, 9.656, 15.068], [8.434, 9.731, 21.691], [0.822, 7.464, 14.966], [0.757, 2.507, 17.278], [2.68, 0.764, 19.818], [6.435, 4.673, 16.994], [8.435, 7.006, 21.887], [3.42, 5.74, 20.128], [7.024, 0.594, 19.914], [6.257, 1.732, 18.45], [0.946, 6.464, 17.543], [10.197, 8.596, 19.59], [8.676, 2.69, 19.924], [6.685, 0.641, 22.178], [2.995, 6.384, 16.193], [3.198, 1.45, 16.833], [10.185, 9.77, 23.644], [1.437, 8.477, 23.275], [4.935, 9.728, 21.694], [1.437, 1.758, 21.888], [8.512, 9.617, 19.444], [0.312, 4.458, 17.816], [4.937, 4.479, 21.693], [6.687, 2.076, 23.704], [6.686, 9.768, 23.65], [4.936, 8.474, 23.277], [1.248, 10.259, 17.551], [8.436, 1.757, 21.887], [3.185, 0.641, 22.179], [2.925, 6.478, 18.363], [1.435, 7.006, 21.886], [2.572, 2.258, 18.485], [10.185, 5.892, 22.179], [4.937, 3.225, 23.277], [8.055, 3.767, 15.898], [6.758, 5.763, 19.946], [5.402, 0.07, 17.558], [10.464, 8.618, 12.435], [4.873, 6.113, 18.092], [6.443, 2.294, 15.306], [5.092, 6.051, 15.855], [2.039, 2.779, 15.391], [7.9, 0.9, 14.008], [1.297, 9.506, 13.933], [6.625, 9.802, 14.806], [0.256, 0.684, 12.073], [1.09, 5.307, 10.252], [8.063, 2.718, 12.788], [8.492, 10.231, 17.468], [8.986, 7.468, 14.193], [4.724, 8.958, 13.738], [8.884, 4.881, 14.164], [0.968, 4.74, 15.675]]}, "structure_after_r2SCAN": {"cell_angstrom": [10.5, 10.5, 29.0], "elements": "O O Si O O O O O O Si Si Si Si O O Si O Si O O O Si Si O O Si O O Si O O O O Si O Si Si O O Si O O O O O O O O Si O O O Si O O O O Si Si Si Si O Si Si O O O O O Si O O Hf O O Hf O Hf Hf O O O Hf Hf O O Hf O Hf O Hf O O O Hf O Hf O O O O O Hf O O O O O O O O O O O O O O O O Hf O O Hf Hf O O O Hf O O Hf Hf O O O Hf O O Hf Hf O Hf Hf Hf Lu O O O O O Lu Lu Lu Lu O O Sr O O Sr Lu O O", "tags": "1100100101001000111011101110101010011110011010010110010101100001001110102121212121212111222222121111122122221112111121111112112222112222122121221111111111111111111", "positions_angstrom": [[4.2, 3.752, 15.21], [4.25, 8.557, 9.897], [0.344, 5.976, 6.222], [9.718, 9.804, 5.41], [1.208, 2.414, 10.308], [4.152, 6.838, 7.908], [7.251, 0.693, 5.294], [0.068, 3.425, 12.345], [0.529, 8.757, 7.529], [7.139, 9.243, 11.098], [0.458, 9.596, 8.901], [3.5, 6.407, 6.482], [9.001, 3.978, 12.651], [6.832, 5.11, 6.772], [0.654, 3.058, 7.953], [5.507, 4.121, 6.64], [7.001, 10.164, 9.774], [9.923, 9.756, 11.486], [7.865, 5.681, 9.136], [6.113, 8.684, 7.914], [3.027, 1.926, 8.408], [3.904, 3.193, 9.069], [7.651, 6.056, 10.693], [4.323, 5.068, 6.025], [8.368, 10.025, 11.959], [2.845, 8.454, 10.8], [9.236, 1.983, 15.121], [5.189, 3.599, 8.148], [1.462, 1.953, 8.773], [5.562, 2.706, 5.768], [4.989, 8.367, 16.093], [8.28, 10.356, 7.498], [5.897, 9.333, 12.023], [6.818, 10.139, 8.181], [4.544, 0.043, 5.378], [3.941, 2.873, 12.011], [5.428, 3.093, 14.416], [5.022, 6.742, 13.478], [9.699, 9.47, 9.897], [5.759, 1.071, 5.932], [3.595, 9.379, 7.529], [6.12, 4.509, 13.81], [4.016, 4.49, 12.262], [9.48, 6.137, 7.151], [4.388, 2.518, 10.523], [8.721, 3.647, 7.502], [3.735, 7.748, 5.52], [1.722, 9.266, 9.868], [0.486, 8.895, 5.895], [2.422, 2.393, 12.535], [8.84, 5.22, 11.483], [1.92, 6.02, 6.699], [4.563, 8.34, 8.333], [6.236, 5.57, 11.318], [1.916, 9.595, 5.45], [2.932, 4.389, 9.311], [0.292, 7.362, 5.325], [1.605, 6.295, 15.633], [5.314, 5.406, 12.633], [8.717, 0.44, 6.026], [3.476, 9.358, 5.9], [0.119, 4.393, 5.743], [10.071, 3.192, 6.737], [0.926, 2.134, 11.853], [9.642, 1.796, 6.025], [0.574, 0.648, 8.525], [2.402, 6.961, 11.004], [3.02, 9.21, 12.253], [4.902, 2.189, 13.145], [8.234, 5.179, 7.639], [7.719, 7.68, 10.909], [5.866, 0.78, 7.528], [6.974, 5.846, 21.825], [6.966, 3.147, 19.585], [5.225, 6.959, 21.534], [6.845, 9.106, 16.464], [6.973, 4.473, 23.297], [5.413, 4.597, 19.23], [1.727, 3.182, 22.925], [4.777, 2.783, 18.449], [3.476, 4.473, 23.296], [7.29, 7.107, 15.902], [8.725, 8.432, 22.92], [3.644, 9.869, 16.781], [1.728, 9.688, 21.338], [10.24, 0.723, 19.634], [7.614, 6.206, 17.762], [7.526, 8.186, 18.334], [3.474, 5.846, 21.822], [3.474, 9.723, 23.297], [10.475, 0.599, 21.821], [10.475, 4.476, 23.297], [3.475, 2.032, 23.351], [6.975, 7.282, 23.35], [1.487, 9.687, 19.157], [1.726, 4.437, 21.341], [10.308, 0.628, 16.093], [10.354, 3.967, 19.292], [9.209, 5.24, 17.054], [8.433, 2.399, 17.669], [2.99, 8.506, 18.352], [8.723, 4.437, 21.342], [8.725, 3.182, 22.924], [1.216, 1.0, 14.626], [10.475, 2.034, 23.349], [3.474, 7.282, 23.347], [5.225, 1.711, 21.534], [10.475, 7.285, 23.348], [9.72, 9.822, 14.699], [2.54, 4.327, 18.008], [3.18, 9.659, 14.919], [8.723, 9.687, 21.337], [0.991, 7.416, 14.691], [0.968, 2.509, 16.978], [2.948, 0.73, 19.439], [6.616, 4.575, 16.975], [8.724, 6.962, 21.533], [3.688, 5.687, 19.79], [7.313, 0.611, 19.592], [6.532, 1.724, 18.101], [1.155, 6.45, 17.254], [10.406, 8.525, 19.233], [8.931, 2.69, 19.616], [6.975, 0.596, 21.824], [3.2, 6.402, 15.914], [3.402, 1.445, 16.516], [10.474, 9.725, 23.29], [1.726, 8.432, 22.921], [5.225, 9.684, 21.34], [1.726, 1.714, 21.534], [8.739, 9.582, 19.139], [0.552, 4.443, 17.523], [5.226, 4.435, 21.339], [6.976, 2.032, 23.35], [6.976, 9.723, 23.296], [5.226, 8.43, 22.923], [1.415, 10.273, 17.245], [8.725, 1.713, 21.533], [3.475, 0.597, 21.825], [3.131, 6.49, 18.087], [1.725, 6.962, 21.532], [2.832, 2.265, 18.174], [10.474, 5.848, 21.825], [5.226, 3.181, 22.923], [8.227, 3.708, 15.756], [7.025, 5.744, 19.644], [5.597, 0.046, 17.346], [10.52, 8.542, 12.288], [5.09, 6.205, 17.808], [6.563, 2.274, 15.203], [5.271, 5.977, 15.647], [2.225, 2.753, 15.092], [8.002, 0.87, 13.817], [1.379, 9.473, 13.786], [6.761, 9.791, 14.607], [0.258, 0.64, 11.966], [1.153, 5.25, 10.382], [8.07, 2.692, 12.574], [8.605, 10.25, 17.194], [9.131, 7.378, 14.045], [4.799, 8.898, 13.704], [8.96, 4.818, 14.023], [1.194, 4.728, 15.367]]}, "run_times": ["melt and quench of 2 cells with the learned potential PET-MAD, 64 runs (163 atoms): 2,035 to 5,457 s each on 4 vCPUs (AMD EPYC, Intel Xeon).", "r²SCAN relaxation, 127 runs (163 atoms): 138 to 1,285 s each on 16 vCPUs (AMD EPYC, Intel Xeon).", "HSE06 single point, 4 runs (163 atoms): 678 to 1,212 s each on 16 vCPUs (Intel Xeon)."]}